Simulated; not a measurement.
{"material": "amorphous SiO₂/largely crystalline HfO₂ with an oxide layer of 50% Ca and 50% Mg", "family": "dipole layers between amorphous silica and largely crystalline hafnia", "design": {"dopant": "Mg", "codopant": "Ca", "share": 50}, "added_cations_1e14_per_cm2": {"Ca": 3.63, "Mg": 3.63}, "method": "Learned potentials made this structure. NEP89 quenched the two films, and PET-MAD relaxed them, and then, with every mass set to 25 u, melted the middle of the stack at 5000 K, held it at 3200 K for 4.5 ps, cooled it to 1400 K in 9 ps and then to 100 K, and relaxed it. r²SCAN at 500 eV (PAW, Γ point, dipole correction) then relaxed it for up to 12 steps, towards 0.12 eV/Å. Atoms tagged 0 stayed where the potentials put them, and those tagged 2 moved as one body. The undoped stacks' and crystalline oxides' values were calculated beforehand in the DFT code, with the same PAW files. A threshold shift is the vacuum step of a blank, which is the same stack with a layer of HfO₂, less this stack's.", "check_against_measurements": "This method missed its check: for six elements, differences between mean shifts were 0.32 V off, where 0.25 was allowed and predicting no change gives 0.44. That supports a large change's direction, and not its size. The other quantities are unchecked. No measured shift was compared for Ca.", "limits": "There is no silicon channel, gate metal or fixed charge, and the layer was put at the interface by hand. The potentials have no explicit long-range electrostatics. PET-MAD's energies favour large dipoles more than r²SCAN's do, so it probably exaggerates differences between layers. The slab's free faces can set its gap. The melt's height is fixed by an assumed volume for each oxide, which the added thickness mostly repeats.", "note": "This is one small glass. Its step scatters from glass to glass by 0.6 to 1.2 V, depending on the layer, so only the mean of many is a prediction. A state's shares are as the DFT code divides it among the atoms, and another division would give other shares.", "zero_of_the_shifts": "The blank only adds HfO₂ to HfO₂, which should shift nothing, yet its vacuum step lies 0.26 ± 0.05 V from that of the stack with no layer, for an unknown cause. So the zero of these shifts is unsure by about that much, and those from the blank were mostly more negative than the measured ones.", "threshold_shift_of_all_cells_V": {"mean": -0.598, "standard_error": 0.076, "cells": 128, "mean_from_the_stack_with_no_layer": -0.333}, "r2SCAN": {"vacuum_step_hafnia_less_silica_eV": -1.656, "slab_gap_eV": 4.078, "highest_filled_state_shares": {"O": 0.95, "Si": 0.04, "Hf": 0.0, "Ca": 0.01, "Mg": 0.0}, "lowest_empty_state_shares": {"O": 0.4, "Si": 0.0, "Hf": 0.6, "Ca": 0.0, "Mg": 0.0}, "threshold_shift_V": 0.048, "largest_force_left_eV_per_angstrom": 0.146, "dopants": {"Ca": {"effective_coordination_number": 4.44, "oxygen_bond_angstrom": 2.329, "share_of_its_oxygens_on_Si": 0.76, "share_of_its_oxygens_on_Hf": 0.35}, "Mg": {"effective_coordination_number": 4.25, "oxygen_bond_angstrom": 2.027, "share_of_its_oxygens_on_Si": 0.5, "share_of_its_oxygens_on_Hf": 0.62}}, "Si_O_Si_bridges": 39, "oxygens_on_one_Si": 18, "O_O_bonds": 0}, "structure_from_the_learned_potentials": {"cell_angstrom": [10.5, 10.5, 28.0], "elements": "O O O Si O Si O Si O O O Si Si O Si O Si O O Si O O O Si Si O O O Si Si O Si O Si O Si O Si O Si O O Si O Si O O O O Si O O O O O O O O O O Si O Si O Si O O O O O Si O Hf Hf O Hf O O O O O O Hf O Hf Hf O Hf O Hf O O O O O Hf Hf Hf O O Hf O Hf O O O O Hf Hf O O O Hf O O O Hf O O Hf O O O Hf O O O O O O Hf O Hf O O O Hf O O Hf O O Hf O O O O Ca Mg Mg O O Mg O O Ca O Ca Mg Ca", "tags": "1110100110100011111010010000001110010101011001001011010100111100100011102221121221221211112211121112121211212121221211222122212121112122121212211111111111111111", "positions_angstrom": [[2.653, 5.787, 9.92], [3.685, 1.802, 11.322], [2.361, 10.223, 10.052], [3.048, 6.274, 8.447], [5.637, 5.824, 9.78], [3.704, 4.766, 5.982], [3.866, 1.414, 7.492], [3.626, 0.187, 10.932], [2.811, 4.122, 15.343], [5.513, 8.206, 5.367], [1.292, 7.709, 11.674], [8.765, 9.824, 6.3], [5.03, 0.634, 8.309], [2.208, 0.648, 5.544], [3.172, 5.646, 15.614], [9.216, 7.619, 11.722], [5.67, 7.306, 9.012], [9.933, 4.463, 15.521], [8.829, 1.815, 9.714], [8.962, 6.721, 6.491], [8.588, 6.109, 13.965], [8.94, 5.704, 7.771], [10.147, 10.12, 5.456], [0.559, 9.956, 14.408], [7.987, 1.631, 8.287], [7.657, 6.452, 5.521], [0.04, 3.918, 8.928], [5.44, 9.821, 7.418], [5.764, 9.775, 5.811], [8.961, 4.293, 8.568], [4.829, 0.159, 9.813], [8.031, 7.024, 12.717], [0.734, 1.338, 8.928], [3.611, 1.467, 5.892], [2.461, 5.691, 5.379], [6.649, 4.974, 10.683], [8.666, 0.412, 7.49], [8.972, 4.528, 14.211], [1.766, 6.825, 7.626], [1.015, 10.257, 9.151], [6.324, 6.992, 7.565], [7.978, 4.472, 9.882], [5.003, 2.477, 12.038], [6.371, 1.542, 8.36], [6.106, 6.777, 5.959], [10.065, 0.402, 15.352], [8.414, 3.063, 7.638], [5.112, 5.533, 5.556], [4.092, 9.738, 12.129], [1.471, 6.856, 6.017], [6.412, 8.325, 9.942], [10.449, 9.471, 10.146], [4.819, 0.511, 5.216], [10.43, 9.737, 12.888], [8.879, 8.308, 6.896], [7.102, 5.93, 11.915], [3.632, 4.993, 7.603], [3.628, 3.132, 5.57], [2.048, 0.045, 14.492], [9.849, 4.055, 12.931], [0.032, 8.66, 11.619], [6.207, 1.44, 12.285], [1.202, 9.896, 5.962], [1.726, 8.403, 5.482], [0.806, 3.421, 12.56], [1.096, 9.805, 7.566], [4.09, 7.516, 8.646], [7.354, 10.024, 5.483], [7.8, 3.416, 14.422], [0.439, 2.529, 11.236], [10.39, 2.407, 9.752], [10.402, 6.494, 5.749], [4.134, 9.422, 22.35], [9.391, 9.417, 22.363], [5.281, 0.669, 22.784], [3.266, 9.316, 18.565], [1.722, 4.182, 18.838], [0.355, 2.417, 20.966], [4.518, 2.984, 13.529], [5.606, 5.921, 20.966], [5.277, 4.172, 22.78], [1.701, 7.572, 18.983], [4.13, 5.918, 22.35], [8.137, 2.417, 20.78], [5.562, 0.442, 16.761], [1.472, 0.669, 21.248], [6.947, 4.179, 19.179], [2.976, 2.126, 14.917], [4.268, 0.594, 18.554], [0.653, 7.815, 17.026], [0.358, 9.419, 20.967], [8.132, 5.921, 20.779], [1.721, 0.767, 19.113], [9.441, 4.196, 18.846], [4.263, 4.154, 18.885], [1.467, 7.668, 21.244], [5.752, 4.138, 17.489], [3.172, 2.329, 18.51], [9.486, 0.673, 18.888], [2.841, 0.674, 22.723], [0.46, 0.595, 17.478], [0.034, 7.663, 22.778], [3.12, 5.916, 18.647], [5.277, 7.669, 22.781], [1.8, 9.493, 17.191], [6.962, 0.731, 19.059], [8.095, 0.669, 22.741], [8.194, 5.87, 18.676], [4.132, 2.418, 22.352], [4.463, 9.169, 16.808], [2.88, 5.915, 20.761], [9.701, 9.121, 17.501], [1.468, 4.167, 21.245], [2.886, 9.43, 20.763], [1.464, 2.468, 13.659], [5.612, 9.422, 20.971], [8.381, 2.414, 18.704], [4.35, 5.71, 16.801], [2.837, 4.17, 22.719], [9.389, 2.415, 22.362], [0.352, 5.916, 20.962], [3.472, 6.627, 14.392], [8.092, 7.67, 22.736], [6.722, 4.17, 21.262], [0.034, 4.166, 22.78], [7.23, 2.742, 17.11], [2.884, 2.417, 20.762], [4.564, 0.743, 15.033], [2.838, 7.671, 22.713], [7.297, 7.688, 19.151], [8.12, 9.583, 18.698], [4.596, 2.519, 16.898], [9.386, 5.915, 22.361], [6.862, 5.888, 17.206], [8.091, 4.168, 22.736], [8.141, 9.427, 20.78], [0.259, 4.353, 17.327], [0.038, 0.666, 22.783], [0.401, 8.451, 15.112], [6.726, 0.67, 21.265], [6.947, 9.282, 17.087], [5.611, 2.419, 20.972], [6.722, 7.67, 21.262], [1.914, 6.081, 16.73], [7.172, 0.744, 15.395], [7.256, 8.309, 13.318], [9.885, 6.296, 17.61], [3.735, 9.105, 14.329], [8.651, 2.066, 15.639], [5.761, 7.64, 17.472], [4.303, 7.543, 18.842], [1.998, 1.961, 16.829], [1.052, 5.985, 10.895], [5.585, 3.85, 11.286], [9.921, 2.414, 17.185], [8.252, 9.265, 15.198], [1.725, 4.674, 12.161], [6.396, 9.715, 11.581], [6.28, 1.996, 14.186], [3.7, 5.584, 12.088]]}, "structure_after_r2SCAN": {"cell_angstrom": [10.5, 10.5, 28.0], "elements": "O O O Si O Si O Si O O O Si Si O Si O Si O O Si O O O Si Si O O O Si Si O Si O Si O Si O Si O Si O O Si O Si O O O O Si O O O O O O O O O O Si O Si O Si O O O O O Si O Hf Hf O Hf O O O O O O Hf O Hf Hf O Hf O Hf O O O O O Hf Hf Hf O O Hf O Hf O O O O Hf Hf O O O Hf O O O Hf O O Hf O O O Hf O O O O O O Hf O Hf O O O Hf O O Hf O O Hf O O O O Ca Mg Mg O O Mg O O Ca O Ca Mg Ca", "tags": "1110100110100011111010010000001110010101011001001011010100111100100011102221121221221211112211121112121211212121221211222122212121112122121212211111111111111111", "positions_angstrom": [[2.636, 5.809, 9.905], [3.67, 1.627, 11.517], [2.294, 10.16, 10.114], [3.048, 6.274, 8.447], [5.616, 5.812, 9.725], [3.704, 4.766, 5.982], [3.866, 1.414, 7.492], [3.619, 0.051, 10.942], [2.84, 4.002, 15.154], [5.513, 8.206, 5.367], [0.793, 7.398, 11.457], [8.765, 9.824, 6.3], [5.03, 0.634, 8.309], [2.208, 0.648, 5.544], [3.529, 5.46, 15.209], [8.744, 8.0, 11.602], [5.66, 7.308, 8.985], [10.247, 4.573, 15.108], [8.846, 1.804, 9.702], [8.962, 6.721, 6.491], [8.726, 6.236, 13.678], [8.94, 5.704, 7.771], [10.147, 10.12, 5.456], [0.891, 9.883, 14.023], [7.987, 1.631, 8.287], [7.657, 6.452, 5.521], [0.04, 3.918, 8.928], [5.44, 9.821, 7.418], [5.764, 9.775, 5.811], [8.961, 4.293, 8.568], [4.781, 0.193, 9.802], [7.807, 7.072, 12.604], [0.772, 1.342, 8.882], [3.611, 1.467, 5.892], [2.461, 5.691, 5.379], [6.622, 4.925, 10.596], [8.666, 0.412, 7.49], [9.302, 4.705, 13.806], [1.766, 6.825, 7.626], [1.001, 10.251, 9.127], [6.324, 6.992, 7.565], [7.998, 4.475, 9.884], [5.068, 2.417, 11.906], [6.371, 1.542, 8.36], [6.106, 6.777, 5.959], [10.471, 0.287, 15.055], [8.414, 3.063, 7.638], [5.112, 5.533, 5.556], [4.198, 9.497, 11.978], [1.471, 6.856, 6.017], [6.403, 8.315, 9.908], [10.347, 9.474, 9.995], [4.819, 0.511, 5.216], [10.456, 9.667, 12.676], [8.879, 8.308, 6.896], [6.948, 5.862, 11.891], [3.632, 4.993, 7.603], [3.628, 3.132, 5.57], [2.351, 0.037, 13.909], [10.285, 4.492, 12.499], [-0.213, 8.59, 11.398], [6.331, 1.443, 12.035], [1.202, 9.896, 5.962], [1.726, 8.403, 5.482], [1.03, 3.36, 12.414], [1.096, 9.805, 7.566], [4.09, 7.516, 8.646], [7.354, 10.024, 5.483], [8.26, 3.464, 13.863], [0.452, 2.431, 11.201], [10.406, 2.383, 9.711], [10.402, 6.494, 5.749], [4.718, 9.41, 21.867], [9.975, 9.405, 21.879], [5.864, 0.657, 22.301], [3.82, 9.22, 18.104], [2.302, 4.13, 18.341], [0.938, 2.405, 20.482], [4.773, 3.008, 13.41], [6.19, 5.909, 20.482], [5.861, 4.16, 22.296], [2.288, 7.59, 18.543], [4.714, 5.907, 21.866], [8.72, 2.405, 20.296], [6.011, 0.401, 16.288], [2.056, 0.657, 20.764], [7.54, 4.158, 18.707], [3.197, 1.981, 14.469], [4.808, 0.504, 18.104], [1.196, 7.806, 16.629], [0.941, 9.407, 20.484], [8.716, 5.909, 20.295], [2.275, 0.74, 18.671], [10.044, 4.203, 18.337], [4.864, 4.126, 18.479], [2.05, 7.656, 20.76], [6.328, 4.114, 17.037], [3.764, 2.277, 18.072], [10.03, 0.71, 18.435], [3.424, 0.662, 22.24], [1.002, 0.55, 17.06], [0.618, 7.652, 22.294], [3.704, 5.83, 18.183], [5.86, 7.658, 22.297], [2.405, 9.468, 16.685], [7.52, 0.767, 18.575], [8.679, 0.658, 22.257], [8.759, 5.856, 18.187], [4.715, 2.407, 21.869], [5.028, 9.054, 16.378], [3.463, 5.904, 20.277], [10.323, 9.11, 17.196], [2.052, 4.155, 20.762], [3.469, 9.418, 20.279], [1.333, 2.428, 13.658], [6.196, 9.41, 20.487], [8.981, 2.456, 18.205], [4.808, 5.438, 16.258], [3.421, 4.158, 22.235], [9.972, 2.403, 21.879], [0.936, 5.904, 20.479], [3.768, 6.417, 13.965], [8.675, 7.658, 22.252], [7.306, 4.158, 20.778], [0.617, 4.154, 22.296], [7.903, 2.859, 16.579], [3.468, 2.405, 20.278], [4.829, 0.642, 14.696], [3.421, 7.659, 22.229], [7.862, 7.692, 18.661], [8.668, 9.616, 18.233], [5.245, 2.449, 16.539], [9.97, 5.903, 21.878], [7.376, 5.892, 16.752], [8.674, 4.156, 22.252], [8.724, 9.415, 20.296], [0.85, 4.357, 16.77], [0.622, 0.654, 22.299], [0.965, 8.379, 14.702], [7.31, 0.658, 20.781], [7.521, 9.323, 16.61], [6.195, 2.407, 20.488], [7.305, 7.658, 20.779], [2.446, 6.106, 16.355], [7.584, 0.826, 14.912], [6.93, 8.204, 13.348], [10.43, 6.302, 17.145], [4.051, 8.962, 14.184], [9.214, 2.117, 15.133], [6.397, 7.661, 17.036], [4.888, 7.437, 18.338], [2.628, 1.762, 16.403], [1.047, 5.626, 10.935], [5.548, 3.758, 11.055], [10.567, 2.41, 16.68], [8.576, 9.333, 14.657], [2.204, 4.327, 11.959], [6.489, 9.706, 11.495], [6.704, 2.171, 13.84], [3.93, 5.659, 11.767]]}, "run_times": ["melt and quench of 2 cells with the learned potential PET-MAD, 64 runs (160 atoms): 2,110 to 10,808 s each on 4 vCPUs (AMD EPYC, Intel Xeon).", "r²SCAN relaxation, 128 runs (160 atoms): 82 to 822 s each on 16 vCPUs (AMD EPYC, Intel Xeon).", "HSE06 single point, 4 runs (160 atoms): 378 to 899 s each on 16 vCPUs (AMD EPYC, Intel Xeon)."]}